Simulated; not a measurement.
{"formula": "BaCuSnP", "space_group": "P4/nmm", "property": "optical response and colour of a metal", "method": {"name": "r²SCAN+rVV10", "program": "dft", "known_error": "In our tests on 21 metals, its reflectance near 633 nm missed the measured one by 4 percentage points in the median, but by 19 to 28 in copper, TiN and AuAl₂, and in an earlier test by 38 in VN."}, "notes": ["The spectrum is that of independent particles, without local fields or spin–orbit coupling. The free electrons' damping isn't calculated, but taken as 0.1 eV. The transitions between bands are smeared by 0.1 eV, and their lifetimes, which would smooth peaks and dips, are left out.", "r²SCAN+rVV10 puts the filled d bands of Cu too high, so any transitions from them begin too low, in a true metal by some tenths of an eV.", "The lowest plasmon is taken as the first energy at which ε₁ rises through zero with an ε₂ under 2, or under 5 if that zero is sharp. The strongest peak of energy loss can lie far higher. Over 8 eV ε₁ often grazes zero, so the plasmon can be many eV wide, and another zero could have counted. Its energy hasn't been tested against measurement."], "structure": {"origin_choice": 2, "cell": {"a": 4.132, "c": 11.789}, "sites": [["Ba", "2c", 0.25, 0.25, 0.2254], ["Cu", "2a", 0.75, 0.25, 0], ["Sn", "2b", 0.75, 0.25, 0.5], ["P", "2c", 0.25, 0.25, 0.8985]], "relaxed_in": "r²SCAN+rVV10", "starting_structure": "a calculated one from the Alexandria database"}, "values": {"unscreened_plasma_energy_of_free_electrons_eV": 5.17, "least_unscreened_plasma_energy_over_polarisations_eV": 1.14, "polarisation_of_plasmon_and_onset": "across c", "lowest_plasmon_eV": 12.28, "interband_onset_eV": null, "reflectance_percent": {"450 nm": 33, "550 nm": 41, "633 nm": 58, "650 nm": 59}, "permittivity_at_633_nm": {"ε1": -1.3, "ε2": 4.4}, "dip_in_reflectance": {"wavelength_nm": 470, "reflectance_percent": 31}, "interband_ε2": {"0.5 eV": 25, "0.75 eV": 6.8, "1 eV": 4.3, "1.25 eV": 4.0, "1.5 eV": 11, "2 eV": 3.9, "3 eV": 8.9, "5 eV": 6.3}, "plasmonic_quality_−ε1/ε2_at_633_nm": 0.3, "colour_CIELAB": {"L*": 72, "a*": 11, "b*": 14, "C*": 18}, "sunlight_absorbed_by_an_opaque_piece_percent": 46, "daylight_through_a_10_nm_film_percent": 49, "width_of_hyperbolic_range_eV": 0.76, "absorption_of_a_small_sphere_in_water_um2_per_um3": {"400 to 700 nm": 23, "700 to 1350 nm": 4.6}, "mean_interband_ε2_from_800_to_2500_nm": 8.0}, "ground_state": {"method": "r²SCAN+rVV10", "program": "dft", "energy_above_hull_meV_per_atom": 83, "magnetic_order": "none"}, "notes_on_the_results": {"notes": ["A reflectance is a flat surface's at normal incidence, and the colour is that of its mirror reflection in daylight. They and ε are means over polarisations. The film is free-standing, and the sunlight is AM1.5G. The sphere is far smaller than the wavelength, and a value for a range is a mean over photon energy. The dip is the lowest clear local minimum from 390 to 750 nm, and its place is only rough.", "The crystal is so anisotropic that the film is calculated from the whole tensor of ε, and not from its mean. The film's value is the daylight that passes through flat grains which are much wider than the wavelength, averaged over all their orientations, for unpolarised light that falls face on. A single crystal 10 nm thick would pass 44 to 59%, depending on its orientation. A film whose grains are far smaller than its thickness would pass 48%, by Bruggeman's effective medium. We haven't tested either model of the grains against a measured film, and grains of a size between them can give a value outside both.", "The free electrons' plasma energy is 5.17 eV (6.3 across c and 1.1 along c). The plasmon is given for light polarised across c, where the crystal conducts best. That polarisation's ε₁ first rises through zero at 2.43 eV, but with an ε₂ of 5.5 that is too damped to count as a plasmon. The lowest zero that is sharp, or has little loss, is the plasmon at 12.28 eV.", "Up to 8 eV, the mean ε₂ of the transitions between bands has local peaks of 11 at 1.5 eV and 9.9 at 3.2 eV. For light polarised across c, the ε₂ of the transitions between bands is already over 1 at 0.3 eV, the lowest energy that is looked at, so no onset is given. A clear window, in which it stays under 1 just above the plasmon, is looked for only where the plasmon lies under 5 eV.", "At 633 nm, by axis, ε is −8.2 + 5.5i across c and 12 + 2.3i along c. Depending on the polarisation, it reflects 71% across c and 32% along c, a contrast of 40 points by the unrounded values.", "Between 0.5 and 5 eV, a small sphere of it in water absorbs with its most prominent peak at 2.18 eV, where its cross-section for each volume is 37 μm² per μm³ and ε is −3.4 + 4.3i for the polarisation that absorbs most. By 5 eV that cross-section has risen further, to 81. The sphere's plasmon needs ε₁ near −3.5 and a small ε₂.", "From 0.57 eV to 1.33 eV the crystal is hyperbolic: ε₁ is negative for one polarisation and positive for another, and in both larger in size than ε₂. The loss matters least at 1.02 eV, where ε is −34 + 9.2i across c and 8.3 + 2.2i along c. Its lower end is set by the positive ε₁, and just beyond it ε is 4.8 + 4.9i along c. Its upper end is set by the negative ε₁, and just beyond it ε is −10 + 10i across c. The next widest such range is from 1.62 to 2.13 eV."]}, "run_times": {"this_property": ["r²SCAN+rVV10 single point with independent-particle optics (8 atoms, 288 k-points, 116 bands, k·p interpolation between the k-points): 60 s on 4 vCPUs (Intel Xeon)."]}}